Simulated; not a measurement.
{"material": "amorphous Al₀.₈Ta₀.₂O₁.₇ on monolayer WS₂", "family": "amorphous insulators on monolayer channels", "design": {"channel": "WS2", "host": "Al", "guest": "Ta", "share": 0.2, "nitrogen": 0}, "what": "one periodic stack of amorphous Al₀.₈Ta₀.₂O₁.₇ and monolayer WS₂, with two interfaces", "formula": "Al37Ta9W12H8O82S24", "method": "A stack is periodic, with one perfect trigonal prismatic sheet of 12 formula units between the two faces of a film of the insulator. The film was melted and quenched alone by the learned potential PET-MAD, with every mass set to 25 u, and four hydrogens on each face, which extra anions balance (two H₂O in an oxide). Restraints kept it within 21 Å, the anions apart, and each hydrogen on an anion near its face. That potential, with D3's dispersion, laid the sheet on the film and set the stack's height. Then r²SCAN+rVV10 relaxed its atoms for up to about eight steps at Γ, and r²SCAN at one other k-point lined up the sheet and the film's middle by the potentials at their atoms. The insulator's edges are medians over 6 cells of the glass alone, which PET-MAD quenched and r²SCAN relaxed. They are from PBE0 with 1/ε∞ of exact exchange, in one snapshot of PET-MAD's zero-point and 300 K vibrations. The sheet is cut from the 2H crystal, as r²SCAN+rVV10 relaxes that. Its edges are the free sheet's in HSE06, each moved as spin–orbit coupling moves r²SCAN's. The code is our DFT code, but for the crystal, the spin–orbit shifts and the glass's ε∞, which are VASP's.", "check_against_measurements": {"summary": "This method failed its check, against 20 barriers for holes by photoemission on MoS₂ and WS₂ of one or more layers. A change of insulator was 1.31 eV off (root mean square), where 0.5 was allowed and predicting no change gives 1.28. The values were 1.0 eV off, and the worst, one each of TiO₂ and ZnO, 2.5 eV. Three changes of channel on silica were 0.95 eV off, against 0.57. Six conduction edges by internal photoemission were from 0.4 eV too low to 1.4 eV too high. These figures are from before hydrogen was tethered to the anions in the melt. The channel's gap, which the barrier for electrons subtracts, is unchecked, as are the density, the permittivity and the bonds.", "properties": {}}, "caveats": ["The barriers rest on the dipoles of the film's faces, which the potential and the assumed amount of hydrogen set, and the standard errors leave that out. The potential feels no long-range field, and nothing keeps a film unpolarised. So a stack's barriers are for the film's middle, between faces whose own can differ by 2 eV. An insulator that is grown on a sheet may meet it quite differently, and its screening of the sheet's gap isn't included.", "A stack has a gap if r²SCAN gives it over 0.3 eV at its one k-point. The others are averaged in, and the mean is unsound if they are the majority.", "By our own rule, a cell is partly crystallised if its cations' strongest Bragg peak is over half a perfect crystal's. Glassy ones have 0.15 to 0.4 of it, and some lie between.", "The hybrid's gaps of these glasses can miss those of real films by about 2 eV either way. Silica's is 9.9 eV against a measured 8.9 (Afanas'ev and Stesmans, 2000).", "The quick quench leaves defects in some films, such as molecules of water, or silicon with under four anions."], "against_photoemission": "This very pair wasn't compared. In the check's Al₂O₃ on monolayer WS₂, the barrier for holes is 0.32 eV above one group's measured value. This design may miss by another amount.", "this_stack": {"electron_barrier_ev": 2.143, "hole_barrier_ev": 2.873, "r2scan_gap_at_one_k_point_ev": 2.507}, "mean_of_all_stacks": {"electron_barrier_ev": 1.822, "hole_barrier_ev": 3.184, "percent_with_a_gap": 100.0}, "partly_crystallised": false, "strongest_bragg_peak_of_the_cations": 0.272, "closest_pair_across_without_hydrogen": {"atoms": "S–O", "angstrom": 3.08}, "hydrogens_on_no_anion": 0, "oxygens_with_two_or_more_hydrogens": 1, "quench_ps": 14.1, "structure_from_learned_potential": {"lattice_angstrom": [[10.97, 0.0, 0.0], [-5.485, 9.5, 0.0], [0.0, 0.0, 26.912]], "sites_fractional": [["W", 0.1702, 0.6777, 0.0558], ["S", 0.8363, 0.3425, 0.998], ["S", 0.8354, 0.3448, 0.1144], ["W", 0.3357, 0.0103, 0.0559], ["S", 0.0026, 0.676, 0.9974], ["S", 0.0011, 0.6776, 0.1111], ["W", 0.1687, 0.177, 0.0561], ["S", 0.8349, 0.8439, 0.9972], ["S", 0.836, 0.8435, 0.1134], ["W", 0.3366, 0.5101, 0.0566], ["S", 0.0026, 0.1778, 0.9982], ["S", 0.002, 0.1766, 0.1144], ["W", 0.5026, 0.8439, 0.056], ["S", 0.1695, 0.5095, 0.9996], ["S", 0.1685, 0.5109, 0.1144], ["W", 0.5019, 0.3433, 0.056], ["S", 0.1701, 0.0116, 0.9976], ["S", 0.168, 0.0095, 0.1136], ["W", 0.669, 0.677, 0.0555], ["S", 0.3354, 0.3438, 0.9982], ["S", 0.3355, 0.3432, 0.1143], ["W", 0.8356, 0.0102, 0.0558], ["S", 0.5014, 0.6765, 0.9979], ["S", 0.5034, 0.6778, 0.114], ["W", 0.669, 0.1769, 0.0562], ["S", 0.3359, 0.8436, 0.9979], ["S", 0.3353, 0.8436, 0.114], ["W", 0.834, 0.5084, 0.0552], ["S", 0.5028, 0.1771, 0.998], ["S", 0.5022, 0.177, 0.1141], ["W", 0.0021, 0.8451, 0.0548], ["S", 0.668, 0.5094, 0.9975], ["S", 0.6695, 0.5108, 0.1136], ["W", 0.0014, 0.3426, 0.0568], ["S", 0.6692, 0.0107, 0.9978], ["S", 0.6696, 0.0106, 0.1141], ["Al", 0.4801, 0.3223, 0.6481], ["O", 0.8592, 0.57, 0.6281], ["O", 0.0079, 0.5998, 0.3063], ["Al", 0.626, 0.1788, 0.4679], ["O", 0.8258, 0.0221, 0.6438], ["Al", 0.9407, 0.2812, 0.517], ["O", 0.5074, 0.692, 0.3825], ["O", 0.7775, 0.9026, 0.4606], ["Ta", 0.0143, 0.3081, 0.7345], ["O", 0.7926, 0.5566, 0.7477], ["Ta", 0.2515, 0.4777, 0.6538], ["O", 0.0978, 0.7463, 0.5446], ["O", 0.4044, 0.3436, 0.5307], ["Al", 0.0663, 0.8929, 0.5278], ["Al", 0.0357, 0.5929, 0.5042], ["O", 0.5886, 0.2868, 0.7691], ["O", 0.9472, 0.8267, 0.2732], ["O", 0.3752, 0.8637, 0.3595], ["O", 0.0378, 0.6287, 0.8261], ["Ta", 0.0863, 0.4864, 0.8268], ["O", 0.3908, 0.1574, 0.6098], ["Al", 0.185, 0.1376, 0.6896], ["O", 0.11, 0.2909, 0.4968], ["Al", 0.3904, 0.1773, 0.5463], ["O", 0.2203, 0.0873, 0.3485], ["Al", 0.6356, 0.8222, 0.4967], ["Al", 0.4174, 0.039, 0.6531], ["Al", 0.0811, 0.1238, 0.3441], ["Al", 0.2237, 0.0498, 0.4496], ["O", 0.5637, 0.2316, 0.6742], ["O", 0.5749, 0.6968, 0.6111], ["Al", 0.8733, 0.2107, 0.6341], ["O", 0.0572, 0.4383, 0.894], ["O", 0.5896, 0.4325, 0.5949], ["Al", 0.6357, 0.1026, 0.5622], ["O", 0.1043, 0.7987, 0.3766], ["Al", 0.4604, 0.2475, 0.3972], ["Al", 0.806, 0.9183, 0.3278], ["O", 0.3662, 0.7447, 0.5568], ["O", 0.8087, 0.4894, 0.377], ["O", 0.1397, 0.5399, 0.3823], ["O", 0.7445, 0.6606, 0.423], ["O", 0.0194, 0.7242, 0.7069], ["Ta", 0.1201, 0.3998, 0.4304], ["O", 0.8168, 0.2223, 0.7017], ["Al", 0.6049, 0.4505, 0.7531], ["O", 0.0432, 0.9679, 0.6646], ["O", 0.626, 0.0724, 0.4188], ["O", 0.489, 0.9943, 0.7089], ["Ta", 0.0134, 0.6067, 0.3781], ["Al", 0.9613, 0.2488, 0.2895], ["O", 0.047, 0.3366, 0.6555], ["Al", 0.9049, 0.4684, 0.2572], ["Al", 0.4976, 0.5172, 0.5647], ["Al", 0.6721, 0.3964, 0.3308], ["Al", 0.3912, 0.573, 0.7632], ["O", 0.5181, 0.1365, 0.5239], ["O", 0.358, 0.047, 0.4144], ["O", 0.0107, 0.6341, 0.22], ["O", 0.2504, 0.8749, 0.6322], ["O", 0.4847, 0.8155, 0.4656], ["O", 0.5439, 0.4313, 0.3625], ["O", 0.7387, 0.434, 0.2721], ["O", 0.2723, 0.5655, 0.8129], ["O", 0.527, 0.9829, 0.6107], ["Al", 0.2878, 0.3333, 0.4853], ["Al", 0.6192, 0.6206, 0.3711], ["O", 0.7508, 0.1782, 0.5093], ["Al", 0.5246, 0.8217, 0.5924], ["O", 0.9489, 0.4469, 0.5464], ["Al", 0.8882, 0.9547, 0.6923], ["O", 0.8166, 0.9273, 0.7555], ["O", 0.2028, 0.6088, 0.633], ["Al", 0.6962, 0.1485, 0.3588], ["Al", 0.8579, 0.9963, 0.5789], ["Al", 0.0537, 0.7569, 0.271], ["O", 0.9788, 0.8071, 0.7942], ["O", 0.1834, 0.5927, 0.4834], ["O", 0.7446, 0.2571, 0.6024], ["O", 0.9278, 0.0735, 0.2974], ["O", 0.614, 0.3225, 0.4429], ["O", 0.0033, 0.48, 0.7532], ["O", 0.6693, 0.0773, 0.7884], ["O", 0.3237, 0.4912, 0.4557], ["O", 0.0396, 0.1445, 0.7198], ["O", 0.2127, 0.4325, 0.7297], ["O", 0.3156, 0.2356, 0.4397], ["Al", 0.2224, 0.7409, 0.5902], ["Al", 0.972, 0.6295, 0.766], ["O", 0.9537, 0.3484, 0.2415], ["O", 0.94, 0.9078, 0.5598], ["O", 0.1415, 0.2883, 0.3014], ["O", 0.3366, 0.4739, 0.5953], ["Ta", 0.5179, 0.8632, 0.3934], ["O", 0.7759, 0.7594, 0.6828], ["O", 0.9249, 0.1799, 0.5723], ["Al", 0.8332, 0.6329, 0.686], ["O", 0.9426, 0.3509, 0.4541], ["Ta", 0.6267, 0.167, 0.7311], ["O", 0.857, 0.2678, 0.3357], ["O", 0.0973, 0.2507, 0.3933], ["O", 0.0043, 0.2876, 0.8041], ["O", 0.9529, 0.604, 0.45], ["Al", 0.8809, 0.8528, 0.4287], ["O", 0.4975, 0.5036, 0.7787], ["O", 0.6755, 0.9283, 0.5528], ["O", 0.4262, 0.6122, 0.6941], ["O", 0.5251, 0.6451, 0.5177], ["Al", 0.3603, 0.648, 0.4958], ["O", 0.5753, 0.2155, 0.3493], ["O", 0.5966, 0.4891, 0.6858], ["O", 0.6707, 0.9688, 0.3448], ["O", 0.5128, 0.7632, 0.7767], ["Al", 0.5922, 0.6483, 0.6714], ["O", 0.7592, 0.5116, 0.516], ["Ta", 0.776, 0.4422, 0.5775], ["O", 0.2352, 0.0476, 0.5177], ["O", 0.2314, 0.8847, 0.2861], ["O", 0.278, 0.0456, 0.7015], ["Ta", 0.6752, 0.9124, 0.7967], ["O", 0.9348, 0.9576, 0.3752], ["O", 0.0444, 0.9062, 0.4609], ["O", 0.3107, 0.3049, 0.6679], ["O", 0.7194, 0.8894, 0.863], ["Al", 0.2644, 0.9519, 0.3559], ["Al", 0.7589, 0.51, 0.445], ["Al", 0.1404, 0.8824, 0.6785], ["O", 0.7156, 0.7351, 0.3234], ["H", 0.9971, 0.6506, 0.1856], ["H", 0.8506, 0.76, 0.284], ["H", 0.2171, 0.3784, 0.3114], ["H", 0.2992, 0.8546, 0.2807], ["H", 0.9151, 0.841, 0.7848], ["H", 0.9851, 0.8065, 0.8298], ["H", 0.6665, 0.8368, 0.8914], ["H", 0.0973, 0.4511, 0.9268]]}, "structure_after_r2scan": {"lattice_angstrom": [[10.97, 0.0, 0.0], [-5.485, 9.5, 0.0], [0.0, 0.0, 26.912]], "sites_fractional": [["W", 0.1831, 0.7259, 0.0553], ["S", 0.8487, 0.391, 0.9972], ["S", 0.8488, 0.3921, 0.1141], ["W", 0.349, 0.0586, 0.0554], ["S", 0.0157, 0.7252, 0.9968], ["S", 0.0156, 0.7268, 0.1121], ["W", 0.1823, 0.2255, 0.0556], ["S", 0.8485, 0.8925, 0.9968], ["S", 0.8493, 0.892, 0.1137], ["W", 0.3497, 0.5584, 0.0558], ["S", 0.0156, 0.2253, 0.9973], ["S", 0.0155, 0.2251, 0.1142], ["W", 0.5159, 0.8921, 0.0556], ["S", 0.1831, 0.5586, 0.998], ["S", 0.1826, 0.5589, 0.114], ["W", 0.5156, 0.3918, 0.0556], ["S", 0.183, 0.0597, 0.9969], ["S", 0.182, 0.0584, 0.1137], ["W", 0.6828, 0.7253, 0.0554], ["S", 0.349, 0.3918, 0.9973], ["S", 0.3491, 0.3917, 0.1141], ["W", 0.8491, 0.0588, 0.0556], ["S", 0.5159, 0.7254, 0.9972], ["S", 0.5164, 0.7254, 0.1139], ["W", 0.6823, 0.2253, 0.0557], ["S", 0.3497, 0.8923, 0.9971], ["S", 0.349, 0.892, 0.1139], ["W", 0.8483, 0.5578, 0.0551], ["S", 0.5159, 0.2253, 0.9973], ["S", 0.5153, 0.2251, 0.1139], ["W", 0.0156, 0.8932, 0.0548], ["S", 0.6819, 0.5582, 0.997], ["S", 0.6827, 0.5586, 0.1138], ["W", 0.0152, 0.3914, 0.0559], ["S", 0.6823, 0.0588, 0.9973], ["S", 0.6825, 0.0586, 0.114], ["Al", 0.4776, 0.3126, 0.6483], ["O", 0.8551, 0.5561, 0.6279], ["O", 0.0028, 0.5845, 0.3052], ["Al", 0.6134, 0.166, 0.4672], ["O", 0.8248, 0.0122, 0.6446], ["Al", 0.9341, 0.2673, 0.5159], ["O", 0.5051, 0.678, 0.3812], ["O", 0.7674, 0.886, 0.4568], ["Ta", 0.0099, 0.2924, 0.7348], ["O", 0.7885, 0.5416, 0.748], ["Ta", 0.253, 0.4646, 0.6547], ["O", 0.088, 0.7273, 0.5458], ["O", 0.3904, 0.3192, 0.5301], ["Al", 0.0531, 0.8715, 0.5304], ["Al", 0.0309, 0.5784, 0.5032], ["O", 0.5823, 0.2735, 0.7692], ["O", 0.9494, 0.8157, 0.2705], ["O", 0.3775, 0.8524, 0.3582], ["O", 0.0471, 0.6249, 0.8246], ["Ta", 0.0841, 0.4741, 0.8268], ["O", 0.3831, 0.1451, 0.6114], ["Al", 0.1823, 0.1235, 0.6906], ["O", 0.1016, 0.2762, 0.4973], ["Al", 0.3802, 0.1564, 0.548], ["O", 0.2484, 0.0967, 0.3481], ["Al", 0.6327, 0.8086, 0.4967], ["Al", 0.4142, 0.0281, 0.6536], ["Al", 0.0946, 0.1221, 0.3451], ["Al", 0.2162, 0.0231, 0.4535], ["O", 0.561, 0.2218, 0.6744], ["O", 0.5846, 0.719, 0.6174], ["Al", 0.8718, 0.199, 0.6341], ["O", 0.0429, 0.4234, 0.8943], ["O", 0.5855, 0.4163, 0.5936], ["Al", 0.633, 0.0929, 0.561], ["O", 0.0988, 0.7877, 0.375], ["Al", 0.4345, 0.2197, 0.392], ["Al", 0.8143, 0.9137, 0.3312], ["O", 0.3608, 0.7326, 0.5571], ["O", 0.8014, 0.4737, 0.3758], ["O", 0.1355, 0.5315, 0.3821], ["O", 0.74, 0.6451, 0.4227], ["O", 0.016, 0.7089, 0.7071], ["Ta", 0.1208, 0.3944, 0.4307], ["O", 0.8149, 0.2118, 0.7013], ["Al", 0.6007, 0.4378, 0.7529], ["O", 0.0413, 0.9552, 0.6651], ["O", 0.6197, 0.0586, 0.4195], ["O", 0.489, 0.9832, 0.7082], ["Ta", 0.0064, 0.5946, 0.3772], ["Al", 0.964, 0.24, 0.2917], ["O", 0.0471, 0.3199, 0.6556], ["Al", 0.8985, 0.4523, 0.2567], ["Al", 0.4916, 0.4883, 0.5599], ["Al", 0.6631, 0.3782, 0.3302], ["Al", 0.3874, 0.5598, 0.7642], ["O", 0.5084, 0.1203, 0.5239], ["O", 0.3459, 0.0197, 0.4165], ["O", 0.0015, 0.6165, 0.2184], ["O", 0.2463, 0.8593, 0.6328], ["O", 0.4799, 0.797, 0.4658], ["O", 0.5361, 0.4174, 0.3599], ["O", 0.7316, 0.4154, 0.2717], ["O", 0.2702, 0.5506, 0.8146], ["O", 0.5225, 0.9786, 0.6099], ["Al", 0.2738, 0.3088, 0.4844], ["Al", 0.6176, 0.6073, 0.37], ["O", 0.7445, 0.1747, 0.5082], ["Al", 0.5192, 0.8187, 0.5931], ["O", 0.9471, 0.4339, 0.546], ["Al", 0.8852, 0.9413, 0.6926], ["O", 0.8104, 0.917, 0.755], ["O", 0.1985, 0.5908, 0.6326], ["Al", 0.6932, 0.1357, 0.3599], ["Al", 0.8458, 0.9795, 0.58], ["Al", 0.0512, 0.7403, 0.2695], ["O", 0.9688, 0.7925, 0.7942], ["O", 0.1808, 0.58, 0.4833], ["O", 0.7421, 0.2463, 0.6025], ["O", 0.9365, 0.0667, 0.3001], ["O", 0.6009, 0.3071, 0.4411], ["O", 0.9917, 0.4606, 0.7556], ["O", 0.6648, 0.0673, 0.7887], ["O", 0.3211, 0.4749, 0.4586], ["O", 0.0383, 0.1307, 0.7214], ["O", 0.2075, 0.4227, 0.73], ["O", 0.2993, 0.2069, 0.4407], ["Al", 0.2152, 0.7238, 0.5908], ["Al", 0.968, 0.617, 0.7666], ["O", 0.951, 0.3341, 0.2429], ["O", 0.9237, 0.8874, 0.5599], ["O", 0.1474, 0.2827, 0.3013], ["O", 0.3527, 0.4699, 0.5983], ["Ta", 0.5174, 0.8495, 0.3937], ["O", 0.7767, 0.7474, 0.6847], ["O", 0.9143, 0.1637, 0.5714], ["Al", 0.828, 0.6171, 0.6863], ["O", 0.9417, 0.3405, 0.4533], ["Ta", 0.6241, 0.1564, 0.731], ["O", 0.8558, 0.2542, 0.3376], ["O", 0.107, 0.249, 0.3931], ["O", 0.0078, 0.2756, 0.8042], ["O", 0.9468, 0.5879, 0.4491], ["Al", 0.8778, 0.8372, 0.4286], ["O", 0.4925, 0.489, 0.779], ["O", 0.6681, 0.9223, 0.5508], ["O", 0.4227, 0.5966, 0.6957], ["O", 0.5261, 0.6324, 0.5201], ["Al", 0.3569, 0.6339, 0.4977], ["O", 0.5674, 0.1967, 0.3485], ["O", 0.5955, 0.4811, 0.685], ["O", 0.6751, 0.9582, 0.347], ["O", 0.5071, 0.7506, 0.777], ["Al", 0.592, 0.6439, 0.6721], ["O", 0.7531, 0.4948, 0.5149], ["Ta", 0.775, 0.4292, 0.5768], ["O", 0.224, 0.0239, 0.5212], ["O", 0.2277, 0.8706, 0.286], ["O", 0.2749, 0.0309, 0.7023], ["Ta", 0.6692, 0.901, 0.7964], ["O", 0.9489, 0.9519, 0.3771], ["O", 0.0351, 0.8831, 0.4635], ["O", 0.3079, 0.2923, 0.6699], ["O", 0.7147, 0.8779, 0.8623], ["Al", 0.2649, 0.9369, 0.3557], ["Al", 0.7506, 0.4916, 0.4437], ["Al", 0.1371, 0.8679, 0.6791], ["O", 0.7248, 0.7308, 0.3259], ["H", 0.9772, 0.6365, 0.1862], ["H", 0.8535, 0.7533, 0.2827], ["H", 0.2243, 0.374, 0.3096], ["H", 0.3006, 0.849, 0.278], ["H", 0.9079, 0.8303, 0.7852], ["H", 0.9915, 0.8085, 0.829], ["H", 0.6619, 0.8082, 0.8871], ["H", 0.0927, 0.4724, 0.924]]}, "definitions": "The barrier for holes is the channel's valence edge less the insulator's, and that for electrons is the insulator's conduction edge less the channel's. By our own rule, the glass's valence edge passes over one filled level for every 20 anions, which in oxides usually puts it 0.2 to 0.7 eV under the highest, and with nitrogen can put it further. Its conduction edge passes over up to as many empty levels that are spread over fewer than ten atoms.", "run_times": ["r²SCAN and HSE06 on the channel in our DFT code, 2 runs (3 to 12 atoms): 22 to 28 s each on 16 vCPUs (AMD EPYC, Intel Xeon).", "melt, quench and vibrations of the glass with PET-MAD, 6 runs (119 atoms): 1,177 to 2,408 s each on 4 vCPUs (AMD EPYC, Intel Xeon).", "r²SCAN relaxation of the glass in our DFT code, 6 runs (119 atoms): 113 to 443 s each on 16 vCPUs (AMD EPYC, Intel Xeon).", "levels of the glass in our DFT code, once with HSE06 and twice with dielectric-dependent PBE0, 6 runs (119 atoms): 193 to 352 s each on 16 vCPUs (AMD EPYC, Intel Xeon).", "melt and quench of the film with PET-MAD, 16 runs (136 atoms): 1,854 to 2,427 s each on 4 vCPUs (AMD EPYC).", "relaxation of the sheet on the film with PET-MAD and D3, 16 runs (172 atoms): 475 to 859 s each on 4 vCPUs (AMD EPYC).", "r²SCAN+rVV10 relaxation of the stack in our DFT code, 16 runs (172 atoms): 51 to 138 s each on 16 vCPUs (AMD EPYC, Intel Xeon)."]}